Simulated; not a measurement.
{"formula": "YCuSn", "space_group": "Pnma", "property": "optical response and colour of a metal", "method": {"name": "r²SCAN", "program": "dft", "known_error": "In our tests on 21 metals, its reflectance near 633 nm missed the measured one by 4 percentage points in the median, but by 19 to 28 in copper, TiN and AuAl₂, and in an earlier test by 38 in VN."}, "notes": ["The spectrum is that of independent particles, without local fields or spin–orbit coupling. The free electrons' damping isn't calculated, but taken as 0.1 eV. The transitions between bands are smeared by 0.1 eV, and their lifetimes, which would smooth peaks and dips, are left out.", "A reflectance is a flat surface's at normal incidence, and the colour is that of its mirror reflection in daylight. They and ε are means over polarisations. The film is free-standing and has that mean ε, and the sunlight is AM1.5G. The sphere is far smaller than the wavelength, and a value for a range is a mean over photon energy. The dip is the lowest clear local minimum from 390 to 750 nm, and its place is only rough.", "r²SCAN puts the filled d bands of Cu too high, so any transitions from them begin too low, in a true metal by some tenths of an eV.", "The lowest plasmon is taken as the first energy at which ε₁ rises through zero with an ε₂ under 2, or under 5 if that zero is sharp. The strongest peak of energy loss can lie far higher. Over 8 eV ε₁ often grazes zero, so the plasmon can be many eV wide, and another zero could have counted. Its energy hasn't been tested against measurement."], "caution": "The crystal's structure or ground state is in some doubt; see the notes after the results.", "structure": {"cell": {"a": 7.346, "b": 4.505, "c": 7.76}, "sites": [["Y", "4c", 0.0044, 0.25, 0.2166], ["Cu", "4c", 0.3181, 0.25, 0.9193], ["Sn", "4c", 0.219, 0.25, 0.5904]], "relaxed_in": "r²SCAN", "starting_structure": "a calculated one from the Open Quantum Materials Database"}, "values": {"unscreened_plasma_energy_of_free_electrons_eV": 2.34, "least_unscreened_plasma_energy_over_polarisations_eV": 1.77, "polarisation_of_plasmon_and_onset": "along c", "lowest_plasmon_eV": 13.88, "interband_onset_eV": null, "reflectance_percent": {"450 nm": 42, "550 nm": 47, "633 nm": 52, "650 nm": 53}, "permittivity_at_633_nm": {"ε1": 1.3, "ε2": 19}, "dip_in_reflectance": {"wavelength_nm": 440, "reflectance_percent": 42}, "interband_ε2": {"0.5 eV": 29, "0.75 eV": 22, "1 eV": 21, "1.25 eV": 19, "1.5 eV": 26, "2 eV": 18, "3 eV": 13, "5 eV": 8.4}, "colour_CIELAB": {"L*": 74, "a*": 2, "b*": 5, "C*": 6}, "sunlight_absorbed_by_an_opaque_piece_percent": 50, "daylight_through_a_10_nm_film_percent": 29, "width_of_hyperbolic_range_eV": 0.0, "absorption_of_a_small_sphere_in_water_um2_per_um3": {"400 to 700 nm": 15, "700 to 1350 nm": 4.8}, "mean_interband_ε2_from_800_to_2500_nm": 23}, "ground_state": {"method": "r²SCAN", "program": "dft", "energy_above_hull_meV_per_atom": 40, "magnetic_order": "none"}, "notes_on_the_results": {"notes": ["The free electrons' plasma energy is 2.34 eV (1.8 along a, 2.5 along b and 2.7 along c). The plasmon is given for light polarised along c, where the crystal conducts best. That polarisation's ε₁ first rises through zero at 0.67 eV, but with an ε₂ of 22 that is too damped to count as a plasmon. The lowest zero that is sharp, or has little loss, is the plasmon at 13.88 eV.", "Up to 8 eV, the mean ε₂ of the transitions between bands has a local peak of 26 at 1.5 eV. For light polarised along c, the ε₂ of the transitions between bands is already over 1 at 0.3 eV, the lowest energy that is looked at, so no onset is given. A clear window, in which it stays under 1 just above the plasmon, is looked for only where the plasmon lies under 5 eV.", "At 633 nm, by axis, ε is −4.5 + 18i along a, 5.4 + 17i along b and 3.1 + 22i along c. Depending on the polarisation, it reflects 57% along a, 47% along b and 53% along c, a contrast of 11 points by the unrounded values.", "The absorption of a small sphere of it in water has no strong, clear peak between 0.5 and 5 eV, but rises to 63 μm² per μm³ by 5 eV. The sphere's plasmon needs ε₁ near −3.5 and a small ε₂.", "From 1.55 eV to 2.37 eV, ε₁ is negative for one polarisation and positive for another, and that is the widest of several such stretches. But to count as hyperbolic it has to be larger in size than ε₂ in both, and no such range is 0.05 eV wide. Within that stretch it comes nearest at 2.00 eV, where ε is −4.3 + 17i along a, 5.1 + 16i along b and 2.8 + 21i along c.", "The remaining notes are on the crystal's structure and ground state.", "The crystal lies 40 meV per atom above another structure of this formula, one from our own calculations in space group F-43m."]}, "run_times": {"this_property": ["r²SCAN single point with independent-particle optics (12 atoms, 224 k-points, 112-point k-mesh for the optics, 183 bands, k·p interpolation between the k-points): 2.5 min on 4 vCPUs (Intel Xeon)."]}}